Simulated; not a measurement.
{"formula": "K2Ga2O(BO3)2", "space_group": "P321", "property": "band gap", "method": {"name": "HSE06, without phonons or spin–orbit coupling, but for the values that name the coupling", "program": "dft", "known_error": "In our tests on crystals other than halides to which it gave 4 to 6 eV, HSE06 missed 14 measured band gaps by 0.4 eV on average, nearly always too narrow, and 28 edges of absorption by as much, either way."}, "values": {"band_gap_eV": 5.71, "gap_type": "direct", "valence_top_at": "Γ", "conduction_bottom_at": "Γ", "least_direct_gap_eV": 5.71, "band_gap_with_spin_orbit_eV": 5.7}, "structure": {"cell": {"a": 8.569, "c": 8.721}, "sites": [["K", "3e", 0.3518, 0, 0], ["K", "3f", 0.3208, 0, 0.5], ["Ga", "2c", 0, 0, 0.2054], ["Ga", "2d", "1/3", "2/3", 0.2723], ["Ga", "2d", "1/3", "2/3", 0.6849], ["B", "6g", -0.0002, 0.6647, 0.7571], ["O", "1a", 0, 0, 0], ["O", "2d", "1/3", "2/3", 0.4785], ["O", "6g", 0.0741, 0.8446, 0.7229], ["O", "6g", 0.1022, 0.5824, 0.7531], ["O", "6g", 0.1792, 0.7425, 0.2029]], "relaxed_in": "r²SCAN", "starting_structure": "a measured one from the Crystallography Open Database"}, "ground_state": {"method": "r²SCAN", "program": "dft", "energy_above_hull_meV_per_atom": 0, "band_gap_eV": 4.52, "magnetic_order": "none"}, "notes_on_the_results": {"notes": ["The gap with spin–orbit coupling is HSE06's, less the 0.01 eV that the coupling takes from the gap in r²SCAN on this structure."]}, "run_times": {"this_property": ["HSE06 single point with band energies (39 atoms, 18 k-points, bands at 3 k-points): 75 s on 16 vCPUs (AMD EPYC).", "r²SCAN+SOC single point with band energies (39 atoms, 18 k-points, with a search for the band edges over many further k-points): 93 s on 16 vCPUs (AMD EPYC).", "Together these used 45 vCPU-minutes.", "Of these, the runs added for a study of the band edges with spin–orbit coupling (methods run: r²SCAN+SOC) used 25 vCPU-minutes.", "A calculation may also rest on runs that weren't added for it."]}}